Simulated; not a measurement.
{"property": "formation energy and charge levels of a defect in a 2D semiconductor or insulator", "host": "monolayer WSSe (Janus 2H)", "formula": "WSSe", "defect": "vanadium (V) on a site of W", "symbol": "V_W", "series": ["Atoms on a site of W, in monolayer WSSe, with what is put in changing", "Monolayers with V on the site of a cation, with the host changing"], "method": "Plane-wave PAW DFT in our DFT code, on a free-standing monolayer that repeats only in its plane, with no symmetry and no vibrations. r²SCAN+rVV10 made 69 rough relaxations in a cell of 48 sites at one k-point, from different sites, remade bonds, random moves and net spins, and from the lowest neutral shapes among 120 relaxations in the learned potential PET-MAD and in another. r²SCAN+rVV10 relaxed the lowest few at each charge in the main cell of 108 sites at Γ, and HSE06, which has no dispersion here, relaxed the lowest few of those, and each charge's shape at the next. r²SCAN+rVV10 also tried HSE06's lowest. rev-vdW-DF2 relaxed only r²SCAN+rVV10's lowest, or failing that HSE06's. Each of these three functionals has its own lattice, which is held. Forces were brought under 0.025 eV/Å. The charges from −2 to +2 were tried. The screened hybrid is a single point on HSE06's structure. It is r²SCAN with a share of exact exchange that follows the sheet's calculated screening, from 7% at short range to 100% at long range. Spin–orbit coupling is only in the values that name it, which are single points with any moment along the normal. Each listed charge's lowest state in the main cell was tested by our DFT code's search for lower electronic states. A charged cell is corrected to a lone defect by our own form of the dielectric-slab correction (after Komsa and others, Phys. Rev. X 4, 031044), with r²SCAN+rVV10's static polarisabilities and the far atoms' potentials. VASP 6.6.1 repeated r²SCAN+rVV10's structures as single points.", "lab_check_and_known_error": "This kind missed its lab check for levels, sites and ionisation energies, and passed it for the type of doping. The levels were measured by tunnelling in Mo and W dichalcogenides on substrates, while these sheets are free, and are themselves uncertain by 0.1 to 0.35 eV. With spin–orbit shifts added, HSE06's one-electron levels missed 21 measured depths by 0.30 eV on average (14% of the gap, against a mark of 10%), mostly by being shallower, and ordered 87% of clearly different pairs rightly. Its charge transition levels missed 12 by 0.29 eV (15%), the screened hybrid's by 0.27 (14%), and both ordered only 55% rightly. HSE06 had the measured type of doping in 24 of 26 cases, and the site, shape or spin in 10 of 14, some of them measured on thicker crystals, and two hosts' ionisation energies missed by 3% on average. Before doubtful measurements were set aside those were 25 of 29, 10 of 15 and, for three hosts, 6%. No formation energy was checked against a measurement. In r²SCAN+rVV10, and mostly in Mo and W dichalcogenides, a cell about twice as large moved formation energies and levels by 0.02 eV on average (under 1% of the mean energy or gap), though a shallow carrier's can move by 0.2. In that functional VASP repeated 49 formation energies to 0.02 eV on average (0.7% of their mean size), and 99 levels to under 0.01 eV (0.3% of the gap). In 59 cases from across this kind, a search with three times the starts found an HSE06 state that was over 0.1 eV lower (4% of a typical gap) at 10 of 195 charges, by up to 0.85 eV, though at none in a Mo or W dichalcogenide.", "definitions": "A defect counts as named while its guests stay near their sites and no other atom leaves its own by most of a bond. Other defects of the same atoms, such as swaps, weren't searched in full. Charge transition levels are thermodynamic, between the lowest shapes and spins found at each charge, and include the weakly screened energy of charging a sheet in vacuum. Of the band gaps, only the screened hybrid's and G₀W₀'s have that energy too, so a level just beyond another method's edge (a negative depth) can be inside a free sheet's gap. The screened hybrid's depths can be a few tenths of an eV too large, as its gap is mostly wider than G₀W₀'s and lacks spin–orbit coupling. A substrate or a dielectric would narrow the gap, and make donors and acceptors shallower. A carrier spreads over the cell if its mean weight on the outer half of the atoms is over 60% of that on all. A charge that is only such a carrier isn't counted, and a method that doesn't hold a charge has no value for its levels. A defect that is positive at mid-gap acts as a donor, and one that is negative as an acceptor, while a neutral one may still be a deep trap. There two charges are given where a level lies within 0.1 eV, and a neutral defect's spread carrier counts as given up. The screening length is 2π times the in-plane polarisability. One-electron levels are Kohn–Sham eigenvalues above that method's valence band, aligned by the far atoms with no charge correction. They're among the ten bands on either side of the last filled one, less those that spread over the cell. Without spin or spin–orbit coupling each holds two electrons. HSE06's solid reservoirs have r²SCAN+rVV10's cells, which are scaled to its own minimum unless they hold layers, chains or molecules. In a limit that is rich in one of the host's elements, the monolayer sets the other's, and no further compound is considered. A method in which the monolayer is unstable against its elements has no such limits. Heights count from the bent sheet, and nearest atoms are in Å from the defect's middle, with z along the normal. Moments are Hirshfeld's. A small v is a vacancy.", "notes": ["HSE06 suits metals poorly, so its formation energies that rest on metallic vanadium are less sure, though the levels don't rest on that. In HSE06, r²SCAN+rVV10 and rev-vdW-DF2 that metal has a cohesion of about 3.5, 4.9 and 5.6 eV an atom.", "At the charge +2, HSE06 didn't hold a further hole at the defect.", "At the charge -2, r²SCAN+rVV10 didn't hold a further electron at the defect."], "host_values": {"vacuum": "Energies count from the mean of the two faces' vacuum levels. In HSE06 that of the S face, at positive z, lies 0.74 eV above the Se face's.", "lattice_constants_Å": {"HSE06": [3.222], "r²SCAN+rVV10": [3.234], "rev-vdW-DF2": [3.238]}, "bonds_in_HSE06_Å": {"W–S": [2.41], "W–Se": [2.52]}, "band_gap_eV": {"HSE06": 2.24, "screened hybrid": 2.76, "r²SCAN+rVV10": 1.85, "rev-vdW-DF2": 1.74, "r²SCAN+rVV10 with spin–orbit coupling": 1.58, "G₀W₀ from r²SCAN, on HSE06's structure": 2.54}, "valence_band_from_the_vacuum_eV": {"HSE06": -5.82, "screened hybrid": -6.12, "r²SCAN+rVV10": -5.67, "rev-vdW-DF2": -5.64, "r²SCAN+rVV10 with spin–orbit coupling": -5.43}, "static_screening_length_in_r²SCAN+rVV10_Å": 41.2, "formation_energy_eV_per_formula_unit": {"HSE06": -2.31, "r²SCAN+rVV10": -2.05, "rev-vdW-DF2": -1.95}}, "formation_energy_when_neutral_eV": {"from non-magnetic bcc V and bcc W": {"HSE06": -0.1, "r²SCAN+rVV10": -0.18, "rev-vdW-DF2": -0.06, "r²SCAN+rVV10 in VASP": -0.2}}, "charge_with_the_Fermi_level_at_mid_gap": {"HSE06": "-1", "screened hybrid": "-1", "r²SCAN+rVV10": "-1", "rev-vdW-DF2": "-1"}, "charges_stable_within_the_gap": {"HSE06": [0, -1], "screened hybrid": [1, 0, -1]}, "charge_transition_levels": [{"transition": "(+1/0)", "caution": "Some of these results are doubtful; see the notes after them.", "from_the_vacuum_eV": {"HSE06": -5.93, "screened hybrid": -5.94, "r²SCAN+rVV10": -5.89, "r²SCAN+rVV10 with spin–orbit coupling": -5.74, "r²SCAN+rVV10 in VASP": -5.89}, "above_the_valence_band_eV": {"HSE06": -0.11, "screened hybrid": 0.17, "r²SCAN+rVV10": -0.22, "r²SCAN+rVV10 with spin–orbit coupling": -0.32}, "below_the_conduction_band_eV": {"HSE06": 2.35, "screened hybrid": 2.59, "r²SCAN+rVV10": 2.07, "r²SCAN+rVV10 with spin–orbit coupling": 1.9}, "notes_on_the_results": {"caution": ["The defect overlaps its images, so this value depends on the cell's size. In r²SCAN+rVV10 it moves by -0.13 eV from Γ to the zone's boundary. In r²SCAN+rVV10 with spin–orbit coupling a carrier spreads over the cell, unlike in HSE06."]}}, {"transition": "(0/-1)", "caution": "Some of these results are doubtful; see the notes after them.", "from_the_vacuum_eV": {"HSE06": -5.07, "screened hybrid": -5.1, "r²SCAN+rVV10": -5.07, "rev-vdW-DF2": -5.14, "r²SCAN+rVV10 with spin–orbit coupling": -5.01, "r²SCAN+rVV10 in VASP": -5.07}, "above_the_valence_band_eV": {"HSE06": 0.74, "screened hybrid": 1.02, "r²SCAN+rVV10": 0.6, "rev-vdW-DF2": 0.5, "r²SCAN+rVV10 with spin–orbit coupling": 0.42}, "below_the_conduction_band_eV": {"HSE06": 1.5, "screened hybrid": 1.75, "r²SCAN+rVV10": 1.25, "rev-vdW-DF2": 1.24, "r²SCAN+rVV10 with spin–orbit coupling": 1.16}, "notes_on_the_results": {"caution": ["In r²SCAN+rVV10 with spin–orbit coupling a carrier spreads over the cell, unlike in HSE06."]}}], "agreement_of_the_methods": "HSE06, r²SCAN+rVV10 and rev-vdW-DF2 agree on the sign of the formation energy from the elements, and span 0.12 eV, or 67% of the largest. HSE06, screened hybrid, r²SCAN+rVV10 and rev-vdW-DF2 agree on its charge at mid-gap. From the vacuum, the 3 functionals' (+1/0) levels span 0.05 eV, or 2% of HSE06's gap. From the vacuum, the 4 functionals' (0/-1) levels span 0.07 eV, or 3% of HSE06's gap.", "states": [{"charge": 1, "method": "HSE06", "net_spin_μB": 2, "structure": "One V lies on a site of W, with 3 S at 2.36 (×2) and 2.39 Å, 3 Se at 2.48 (×2) and 2.51 Å and 6 W at 3.20 (×2), 3.26 (×2) and 3.30 (×2) Å.", "largest_moments_μB": ["V 1.14", "W 0.15", "W 0.15", "W 0.15", "W 0.15"], "Bader_charges_e": ["V +1.38"], "one_electron_levels_in_the_gap_eV": {"HSE06": ["1.62: up, empty, 47% on W, 27% on V, 13% on Se, 12% on S", "1.97: up, empty, 36% on W, 34% on V, 17% on Se, 13% on S", "2.19: up, empty, 34% on W, 32% on V, 20% on Se, 13% on S", "0.41: down, empty, 58% on W, 16% on S, 16% on Se, 10% on V", "0.60: down, empty, 50% on W, 24% on S, 13% on Se, 13% on V"], "r²SCAN+rVV10 with spin–orbit coupling": ["0.05: empty", "0.09: empty", "1.29: empty"]}, "charge_correction_eV": 0.73, "nearest_atoms": ["V 0.00 0.00 0.12", "S 1.58 -0.95 1.60", "S -0.03 1.85 1.60", "S -1.64 -0.95 1.58", "Se -1.63 -0.94 -1.53", "Se -0.03 1.83 -1.55", "Se 1.57 -0.94 -1.55", "W 1.59 2.77 0.10", "W 3.20 -0.01 0.10", "W -1.63 2.82 0.11", "W 1.63 -2.82 0.11", "W -3.30 -0.04 0.12", "W -1.69 -2.84 0.12"], "next_states_found": [{"higher_by_eV": {"HSE06": 0.19}, "net_spin_μB": 0, "structure": "One V lies 0.11 Å sideways from a site of W, with 3 S at 2.30 and 2.39 (×2) Å, 3 Se at 2.42 and 2.50 (×2) Å and 6 W at 3.11 (×2), 3.23 (×2) and 3.37 (×2) Å."}]}, {"charge": 0, "method": "HSE06", "net_spin_μB": 1, "structure": "One V lies 0.05 Å sideways from a site of W, with 3 S at 2.34 and 2.38 (×2) Å, 3 Se at 2.45 and 2.49 (×2) Å and 6 W at 3.19 (×2), 3.23 (×2) and 3.29 (×2) Å.", "largest_moments_μB": ["V 0.81", "W 0.17", "W 0.17", "W -0.07", "W -0.07"], "Bader_charges_e": ["V +1.38"], "one_electron_levels_in_the_gap_eV": {"HSE06": ["1.88: up, empty, 48% on W, 28% on V, 12% on S, 12% on Se", "0.09: down, filled, 60% on W, 17% on S, 15% on Se, 8% on V", "0.65: down, empty, 51% on W, 22% on S, 14% on Se, 13% on V"], "r²SCAN+rVV10 with spin–orbit coupling": ["0.04: filled"]}, "nearest_atoms": ["V 0.00 0.00 0.11", "S 1.56 -0.90 1.59", "S -0.04 1.87 1.58", "S -1.64 -0.90 1.58", "Se 1.55 -0.89 -1.58", "Se -0.04 1.86 -1.55", "Se -1.63 -0.90 -1.55", "W 1.57 -2.78 0.09", "W 3.19 0.03 0.09", "W 1.58 2.82 0.10", "W -1.65 -2.78 0.10", "W -1.64 2.86 0.11", "W -3.29 -0.01 0.11"]}, {"charge": -1, "method": "HSE06", "net_spin_μB": 0, "structure": "One V lies on a site of W, with 3 S at 2.35 Å, 3 Se at 2.46 Å and 6 W at 3.22 Å.", "Bader_charges_e": ["V +1.38"], "one_electron_levels_in_the_gap_eV": {"HSE06": ["0.10: filled, 44% on W, 27% on S, 18% on V, 11% on Se", "0.15 (×2): filled, 63% on W, 15% on Se, 13% on S, 8% on V"], "r²SCAN+rVV10 with spin–orbit coupling": []}, "charge_correction_eV": 0.78, "nearest_atoms": ["V 0.00 0.00 0.07", "S -1.57 -0.91 1.57", "S 0.00 1.81 1.57", "S 1.57 -0.91 1.57", "Se 1.57 -0.91 -1.58", "Se -1.57 -0.91 -1.58", "Se 0.00 1.82 -1.58", "W 1.61 2.79 0.08", "W -1.61 -2.79 0.08", "W -1.61 2.79 0.08", "W 1.61 -2.79 0.09", "W 3.22 0.00 0.09", "W -3.22 0.00 0.08"]}], "run_times": ["r²SCAN+rVV10 single point in our DFT code (48 atoms): 16 s on 4 vCPUs (AMD EPYC).", "r²SCAN+rVV10 rough relaxations of the search, up to eight in turn, in our DFT code, 17 runs (48 atoms): 55 to 4,231 s each on 4 vCPUs (AMD EPYC, Intel Xeon).", "relaxations with a learned potential, and not DFT (48 atoms): 7 s on one shared H100.", "relaxations with the learned potential PET-MAD, and not DFT (48 atoms): 55 s on 16 vCPUs (Intel Xeon).", "r²SCAN+rVV10 single point in our DFT code, 5 runs (108 atoms): 33 to 97 s each on 16 vCPUs (AMD EPYC, Intel Xeon).", "r²SCAN+rVV10 relaxation in our DFT code, 7 runs (108 atoms): 41 to 277 s each on 16 vCPUs (AMD EPYC, Intel Xeon).", "HSE06 single point in our DFT code (108 atoms): 14 s on one H200.", "HSE06 relaxation in our DFT code, 4 runs (108 atoms): 11 to 23 s each on one H200.", "HSE06 relaxation in our DFT code (108 atoms): 33 s on one H100.", "HSE06 search for a lower electronic state in our DFT code, 3 runs (108 atoms): 42 to 54 s each on one H200.", "HSE06 search for a lower electronic state in our DFT code (108 atoms): 122 s on one H100.", "r²SCAN+rVV10 search for a lower electronic state in our DFT code, 4 runs (108 atoms): 302 to 699 s each on 16 vCPUs (AMD EPYC, Intel Xeon).", "screened hybrid single point in our DFT code (108 atoms): 34 s on one H200.", "screened hybrid single point with a search for a lower electronic state in our DFT code, 2 runs (108 atoms): 84 to 87 s each on one H200.", "rev-vdW-DF2 single point in our DFT code (108 atoms): 26 s on 16 vCPUs (AMD EPYC).", "rev-vdW-DF2 relaxation with a search for a lower electronic state in our DFT code, 3 runs (108 atoms): 27 to 269 s each on 16 vCPUs (AMD EPYC, Intel Xeon).", "r²SCAN+rVV10 spin–orbit single point in our DFT code (108 atoms): 15 s on one H200.", "r²SCAN+rVV10 spin–orbit single point with a search for a lower electronic state in our DFT code, 3 runs (108 atoms): 16 to 36 s each on one H200.", "screened hybrid single point with a search for a lower electronic state in our DFT code (108 atoms): 36 s on one H100."]}